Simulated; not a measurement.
{"formula": "ZrFeCoSi2", "space_group": "I-4m2", "property": "magnetic ground state among collinear orders", "method": {"name": "r²SCAN", "program": "dft", "known_error": "On metals of V to Ni other than oxides and halides in our tests, it told rightly whether a magnet has a net moment or is an antiferromagnet in 82 of 96, made strong magnets' net moments 14% too large on average, and gave moments to 13 of 22 that have no magnetic order. Its competing phases and elements may have used any of our builds. Put on one zero, their energies agreed within 0.13 meV per atom in nine of ten, but about one magnetic run in fifty ended in another state."}, "notes": ["r²SCAN puts the magnetic metals Cr, Fe and Co too low in energy beside many of their compounds, so one that has been made can seem unstable, most of all where that element is among its competing phases."], "structure": {"cell": {"a": 3.784, "c": 9.377}, "sites": [["Zr", "2a", 0, 0, 0], ["Fe", "2c", 0, 0.5, 0.25], ["Co", "2d", 0, 0.5, 0.75], ["Si", "4e", 0, 0, 0.3731]], "relaxed_in": "r²SCAN", "starting_structure": "a calculated one from the Open Quantum Materials Database"}, "values": {"magnetic_order": "none", "kind_of_order_is_decided_in_this_method": true, "net_moment_μB_per_formula_unit": 0.0}, "ground_state": {"method": "r²SCAN", "program": "dft", "energy_above_hull_meV_per_atom": 27}, "notes_on_the_results": {"notes": ["No state is clearly lower than this one, of those found from ten collinear starts."]}}